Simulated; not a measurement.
{"formula": "LaIrSn", "space_group": "Pnma", "property": "electric field gradients and quadrupole couplings", "method": {"name": "r²SCAN", "program": "dft", "known_error": "These runs use's own PAW data, which differ from the ground state's."}, "notes": ["The gradients are for atoms at rest. Vzz is the tensor's principal value of largest size. A coupling is the size of eQVzz/h, for the isotope's tabulated quadrupole moment Q (Stone, IAEA, INDC(NDS)-0833, 2021).", "Spin–orbit coupling is left out, which can move the gradients at and beside Ir and Sn. In our tests it moved some heavy elements' by next to nothing, and Bi's in Bi₂Se₃ by over half."], "caution": "Some of these results are doubtful; see the notes after them.", "values": {"sites": {"La": {"Vzz_1e21_V_per_m2": 8.23, "asymmetry": 0.26, "isotope": "139La", "quadrupole_coupling_size_MHz": 41.0, "highest_NQR_line_MHz": 8.73}, "Ir": {"Vzz_1e21_V_per_m2": 30.7, "asymmetry": 0.16, "Vzz_axis": "at 75° to its shortest bond (to Sn)", "isotope": "191Ir", "quadrupole_coupling_size_MHz": 605, "highest_NQR_line_MHz": 304}, "Sn": {"Vzz_1e21_V_per_m2": -8.36, "asymmetry": 0.8}}}, "structure": {"cell": {"a": 7.385, "b": 4.68, "c": 8.076}, "sites": [["La", "4c", 0.0341, 0.25, 0.1809], ["Ir", "4c", 0.2766, 0.25, 0.8943], ["Sn", "4c", 0.1522, 0.25, 0.5725]], "relaxed_in": "r²SCAN", "starting_structure": "a calculated one from the Alexandria database"}, "ground_state": {"method": "r²SCAN", "program": "dft", "energy_above_hull_meV_per_atom": 15, "magnetic_order": "none"}, "notes_on_the_results": {"notes": ["By Löwdin's projections in the DFT code, Ir's d orbitals hold 8.16 electrons, and dxy + dx²−y² − (dxz + dyz)/2 − dz² is −0.01, with z along the axis of Vzz. These counts move charge from anions to cations, so they compare only between sites with like neighbours, and to about 0.03 electron. A positive imbalance makes Vzz more positive, but uneven p orbitals, which aren't counted, often outweigh it.", "The gradient at Ir is less sure than the known error says.", "At La and Sn, a coarser mesh of k-points may change the gradient by up to a quarter, or by 0.04 × 10²¹ V/m² where it is small.", "Where the asymmetry is near 1, Vzz's sign and axis say little.", "The remaining notes are on the crystal's structure and ground state.", "The crystal lies 15 meV per atom above another structure of this formula, one from the Materials Project in space group P-62m."]}, "run_times": {"this_property": ["r²SCAN single point with electric field gradients (12 atoms, 672 k-points): 2.5 min on 4 vCPUs (Intel Xeon).", "r²SCAN single point with electric field gradients on a coarser k-mesh as a check (12 atoms, 320 k-points): 61 s on 4 vCPUs (Intel Xeon).", "r²SCAN single point (12 atoms, 320 k-points): 21 s on 16 vCPUs (Intel Xeon).", "Together these used 20 vCPU-minutes."]}}